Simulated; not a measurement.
{"formula": "Ti2TaCo3", "space_group": "Imma", "property": "electric field gradients and quadrupole couplings", "method": {"name": "r²SCAN", "program": "dft", "known_error": "In our tests on 74 crystals, none a known magnet or with a U, 83 quadrupole couplings lay typically 10% from the measured ones, but small ones can be far off, and in four salts with nearly degenerate d orbitals Fe's Mössbauer splittings were mostly 1.6 to 3 times too large."}, "notes": ["The gradients are for atoms at rest. Vzz is the tensor's principal value of largest size. A coupling is the size of eQVzz/h, for the isotope's tabulated quadrupole moment Q (Stone, IAEA, INDC(NDS)-0833, 2021). A site's number counts its element's sites in the structure's order.", "Spin–orbit coupling is left out, which can move the gradients at and beside Ta. In our tests it moved some heavy elements' by next to nothing, and Bi's in Bi₂Se₃ by over half.", "The gradients are those of the magnetic state, whose order, uneven filling of the orbitals or slight distortion can give a site a gradient or an asymmetry that the structure's symmetry forbids. Where it makes a site's atoms differ, the largest is given. An NQR line leaves out the hyperfine field of that order, which would split it.", "The remaining notes are on the crystal's structure and ground state.", "r²SCAN puts the magnetic metals Cr, Fe and Co too low in energy beside many of their compounds, so one that has been made can seem unstable, most of all where that element is among its competing phases.", "r²SCAN can give a metal moments that are too large, or that the real one lacks, and can choose the wrong order."], "caution": "Some of these results are doubtful; see the notes after them.", "structure": {"cell": {"a": 4.259, "b": 6.046, "c": 12.79}, "sites": [["Ti", "4e", 0, 0.25, 0.1661], ["Ti", "4e", 0, 0.25, 0.5009], ["Ta", "4e", 0, 0.25, 0.832], ["Co", "4a", 0, 0, 0], ["Co", "8h", 0, 0.0076, 0.3353]], "relaxed_in": "r²SCAN", "starting_structure": "a calculated one from the Alexandria database"}, "values": {"sites": {"Ti1": {"Vzz_1e21_V_per_m2": -1.22, "asymmetry": 0.43, "isotope": "49Ti", "quadrupole_coupling_size_MHz": 7.31, "highest_NQR_line_MHz": 1.54}, "Ti2": {"Vzz_1e21_V_per_m2": 0.5, "asymmetry": 0.12, "isotope": "49Ti", "quadrupole_coupling_size_MHz": 2.98, "highest_NQR_line_MHz": 0.638}, "Ta": {"Vzz_1e21_V_per_m2": 2.77, "asymmetry": 0.87, "isotope": "181Ta", "quadrupole_coupling_size_MHz": 212, "highest_NQR_line_MHz": 41.8}, "Co1": {"Vzz_1e21_V_per_m2": -1.03, "asymmetry": 0.27, "Vzz_axis": "towards a neighbouring Ta", "isotope": "59Co", "quadrupole_coupling_size_MHz": 10.4, "highest_NQR_line_MHz": 2.22}, "Co2": {"Vzz_1e21_V_per_m2": 0.56, "asymmetry": 0.59, "Vzz_axis": "towards a neighbouring Ti", "isotope": "59Co", "quadrupole_coupling_size_MHz": 5.74, "highest_NQR_line_MHz": 1.18}}}, "ground_state": {"method": "r²SCAN", "program": "dft", "energy_above_hull_meV_per_atom": 11, "magnetic_order": "ferromagnetic"}, "notes_on_the_results": {"notes": ["By Löwdin's projections, Co1's d orbitals hold 7.76 electrons, and dxy + dx²−y² − (dxz + dyz)/2 − dz² is +0.02, with z along the axis of Vzz; Co2's d orbitals hold 7.75 electrons, and dxy + dx²−y² − (dxz + dyz)/2 − dz² is −0.01, with z along the axis of Vzz. These counts move charge from anions to cations, so they compare only between sites with like neighbours, and to about 0.03 electron. A positive imbalance makes Vzz more positive, but uneven p orbitals, which aren't counted, often outweigh it.", "At Ti1, Ti2 and Ta, a coarser mesh of k-points may change the gradient by up to a quarter, or by 0.04 × 10²¹ V/m² where it is small.", "Where the asymmetry is near 1, Vzz's sign and axis say little."]}, "run_times": {"this_property": ["r²SCAN single point with electric field gradients, 2 runs (12 atoms, spin-polarised): 23 s (540 k-points) and 42 s (1,125 k-points) on 16 vCPUs (AMD EPYC).", "r²SCAN single point (12 atoms, 512 k-points, spin-polarised): 45 s on 16 vCPUs (AMD EPYC).", "Together these used 29 vCPU-minutes."]}}